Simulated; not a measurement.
{"formula": "AlTe", "space_group": "P-6m2", "property": "one free layer's structure and bands, and the energy to peel it off the crystal", "method": {"name": "r²SCAN+rVV10, with HSE06 for the gap that is marked so", "program": "dft", "known_error": "In our tests its exfoliation energies lay within the wide scatter of measurements for three crystals and 35% under the one measurement for a fourth, the gaps of 11 monolayers were on average a fifth narrower than tunnelling spectra give on a substrate (which itself narrows them), and the ionisation energies of three dichalcogenides were within 0.15 eV of the usual values on a substrate, so that with the narrow gaps their affinities came out 0.4 to 0.6 eV too large, while wide-gap BN's ionisation energy was 1.5 eV too small. Those tests were all without HSE06."}, "notes": ["The layer's other figures leave out spin–orbit coupling.", "The shortest contact between the crystal's layers is Te–Te.", "The layer was relaxed with about 14 Å of vacuum between its images, keeping its symmetry, and wasn't tested for distortions or unstable vibrations. Its cell is converged to about 0.3% by its stress, with any steps made between relaxations in fixed cells.", "The space group and the ground state are the bulk crystal's, as are the sizes of the errors in the later notes, though their warnings about the method hold for the layer too.", "The remaining notes are on the crystal's structure and ground state.", "Without spin–orbit coupling, a narrow gap in r²SCAN+rVV10 of a compound of Sb, Te, Hg or Tl can be too wide as well as too narrow."], "caution": "Some of these results are doubtful; see the notes after them.", "structure": {"free_layer": {"layer_group_in_its_standard_setting": "p-6m2", "cell": {"a": 4.082, "b": 4.082, "gamma": 120.0}, "columns": ["element", "x", "y", "height_Å"], "atoms": [["Al", 0.6667, 0.3333, -1.282], ["Al", 0.6667, 0.3333, 1.282], ["Te", 0.0, 0.0, -2.546], ["Te", 0.0, 0.0, 2.546]], "relaxed_in": "r²SCAN+rVV10"}, "bulk_crystal": {"cell": {"a": 4.082, "c": 17.347}, "sites": [["Al", "2g", 0, 0, 0.0739], ["Al", "2h", "1/3", "2/3", 0.4261], ["Te", "2g", 0, 0, 0.3532], ["Te", "2i", "2/3", "1/3", 0.1469]], "relaxed_in": "r²SCAN+rVV10", "starting_structure": "a calculated one from the Alexandria database"}}, "values": {"exfoliation_energy_meV_per_Å2": 13.9, "exfoliation_energy_meV_per_atom": 50, "layer_band_gap_eV": 2.09, "layer_gap_is_direct": false, "layer_least_direct_gap_eV": 2.7, "layer_valence_top_at": "a point 0.2 of the way from Γ to K", "layer_conduction_bottom_at": "M", "layer_band_gap_hse06_eV": 2.45, "layer_band_gap_with_spin_orbit_eV": 1.98, "layer_ionisation_energy_eV": 5.58, "layer_electron_affinity_eV": 3.49, "layer_magnetic_order": "none", "layer_thickness_between_outermost_nuclei_Å": 5.09, "layer_strain_when_freed_percent": 0.0, "layer_spacing_in_the_crystal_Å": 8.67, "shortest_contact_between_layers_Å": 4.28}, "ground_state": {"method": "r²SCAN+rVV10", "program": "dft", "energy_above_hull_meV_per_atom": 2, "magnetic_order": "none"}, "notes_on_the_results": {"notes": ["Where the edges lie is less sure than the gap, since other valleys may come close.", "In HSE06, by the DFT code, at the same positions and without spin–orbit coupling, the layer's gap is 2.45 eV, indirect by 0.64 eV. The crystal's gap in HSE06 is 1.50 eV.", "In the DFT code's r²SCAN+rVV10, the layer's gap is 1.98 eV with spin–orbit coupling and 2.09 eV without."]}, "run_times": {"this_property": ["r²SCAN+rVV10 single point, 6 runs: from 7 s (4 atoms, 36 k-points, cell with vacuum) to 17 s (8 atoms, 72 k-points) on 4 vCPUs (Intel Xeon), summing to 57 s.", "r²SCAN+rVV10 relaxation in a fixed cell, 4 runs (4 atoms, 36 k-points, cell with vacuum): from 10 s (5 steps) to 14 s (4 steps) on 4 vCPUs (Intel Xeon), summing to 49 s.", "r²SCAN+rVV10 single point with band energies, 8 runs (4 atoms, 36 k-points, cell with vacuum): from 10 s (bands at 21 k-points) to 15 s (bands at 47 k-points) on 4 vCPUs (Intel Xeon), summing to 1.7 min.", "HSE06 single point with band energies, 2 runs: 12 s (4 atoms, 72 k-points, bands at 3 k-points, cell with vacuum) and 23 s (8 atoms, 98 k-points, bands at 4 k-points) on 16 vCPUs (AMD EPYC).", "r²SCAN+rVV10+SOC single point with band energies (4 atoms, 25 k-points, bands at 12 k-points, cell with vacuum): 18 s on 4 vCPUs (Intel Xeon).", "r²SCAN+rVV10+SOC single point with band energies (4 atoms, 25 k-points, with a search for the band edges over many further k-points, cell with vacuum): 7 s on 16 vCPUs (Intel Xeon).", "Together these used 26 vCPU-minutes."]}}